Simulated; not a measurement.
{"what": "the O 1s and Ga 2p XPS lines at a defect", "defect": "interstitial O", "place": "0.3 Å into the amorphous Al₂O₃ from interface 2, amorphous InGaZn₄O₇ over amorphous Al₂O₃", "stack": "amorphous Al₂O₃ on amorphous InGaZn₄O₇", "series": ["XPS lines: interstitial O in a stack of amorphous Al₂O₃ on amorphous InGaZn₄O₇, by its depth at interface 2, amorphous InGaZn₄O₇ over amorphous Al₂O₃"], "model": "The clean cell has 273 atoms and is 11.0 × 11.0 Å in the plane. It repeats 14 Å of amorphous InGaZn₄O₇ and 11 Å of amorphous Al₂O₃, with no vacuum. The periodic stack has 14 Å of amorphous InGaZn₄O₇ and 11 Å of amorphous Al₂O₃, with two abrupt interfaces and no hydrogen. Both glasses were melted and quenched together, with walls to keep their cations from mixing, on the learned potential NEP89, and then annealed on the learned potential PET-MAD, while a restraint kept the layers from polarising along the normal. This one was chosen from 10 that r²SCAN relaxed, by their energies, gaps, built-in fields and odd coordinations. r²SCAN aged it by keeping whichever of 490 local disturbances lowered it, and relaxed its atoms and its period at a fixed area. The disorder of so small a cell leaves a built-in field of about 0.6 V/nm in the amorphous Al₂O₃, in r²SCAN. It is one model of many possible local structures.", "method": "XPS binding energies by ΔSCF in VASP 6.6.1, with plane waves to 420 eV and PAW potentials, in the screened hybrid HSE06, the meta-GGA r²SCAN and the GGA PBEsol, each self-consistent. A binding energy is the total energy with one core electron taken from one atom, less the ground state's, with the atoms held. The valence electrons relax about the hole. The hole is spherical and has no spin, and the other core electrons are frozen, so there are no multiplets, spin–orbit splittings, satellites or widths. The structures were relaxed beforehand in our DFT code's HSE06. The runs have the one k-point (¼, ¼, ¼). The electron leaves the cell, and the hole's periodic images are removed by this study's own solution of Komsa and Pasquarello's model, with the layers' calculated optical permittivities. That leaves a lone hole at its nearest interface, with the thick layer on each side going on for ever, and with any layer of under 8.5 Å between them as it is. No layer has free carriers. The defect has the lowest form that a search found near its site, from starts that were built by rule or proposed by learned potentials. It's named as it was built, and its bonds show what it became. Only a few of the added and near atoms have a hole. Most near ones were picked for a bond to an added atom or for the largest change of their potential in our DFT code, so they aren't typical. Each charge has the spin that a search for lower electronic states found in our DFT code, and keeps it with the hole. Of the charges that stayed at the defect, those given are up to three that HSE06 has lowest as the Fermi level crosses the upper half of the gap of amorphous InGaZn₄O₇, with the one at its top, and the neutral one of a bare O vacancy. None under −4 was tried, and those over +4 only for some impurities and added protons. The defect's own images are removed by that model too, with static permittivities, and its cell is lined up with the clean stack at the far atoms. The PAW files are Al_GW, Ga_d, In_d, O and Zn. VASP's warning from BRMIX comes once, as a charged cell's run starts from neutral atoms' densities, and is harmless there. Where mixing didn't settle, a run went on by direct minimisation, and any error from FEXCP is that first try's.", "known_errors": "Against measurements, this study's HSE06 values (r²SCAN's at metals) were off on average by 0.32 eV (28.4%) in 55 shifts of atoms at interfaces or defects (with the right sign in 50 of the 51 of 0.3 eV or more), 0.33 eV (12.1%) in 16 shifts between layers (with the right sign in 16 of the 16 of 0.3 eV or more) and 0.42 eV (42% of a typical shift of 1 eV) in 38 lines counted from another element's or from a metal's Fermi level. Our marks are 25% with nine right signs in ten for each of the first two groups, and 0.5 eV for the third. By those, the first misses. Without GeO₂'s values, whose miss led us to change Ge's PAW file, the first group was 0.29 eV (26.6%) off, and the first misses. 49 more measured values have no calculated one. A measured peak's assignment to a bonding is itself often inferred, and some were measured on another shell, as Ga's and Ge's 3d. Of the shifts in the first two groups, O's 12 were 0.50 eV (32.1%) off; Ga's 6 were 0.39 eV (55%) off, too small. As a test of the frozen core, HSE06's shifts between gas molecules were set against all-electron ΔSCF in PySCF: O 1s was, on average over 15 shifts, 0.02 eV (1%) off; Ga 2p was, on average over 2 shifts, 0.08 eV (5%) too large. In r²SCAN, a cell of twice the area moved six shifts in three clean stacks by up to 0.04 eV (4% of a shift of 1 eV), and a 4 × 4 mesh of k-points by up to 0.01. A shift between two layers includes this model's interface dipole. Its error can only be judged from the band offsets, which have the functional's own error too. Over this study's defects the size checks average 0.02, 0.03 and 0.07 eV at charges 0, ±1 and ±2 (about 9, 3 and 6% of the initial-state changes), though far-reaching forms have none. At ±3 and ±4, where few have one, the correction for the defect's images averages 0.4 eV (25%). No higher charge has one, so those are the least sure. ", "notes": ["With the defect in charge −2, 9 bonds beyond the defect's own atoms have formed or broken, so the changes include a rearrangement of the stack.", "No value is given where the hole pulls an empty level under the filled ones, and draws electrons into it, which sudden photoemission need not do. That is so in r²SCAN and PBEsol for O274 in charge 0, and in PBEsol for O113 in charge 0.", "A hole and its periodic images can pull an empty level under the filled ones, and the lowest state then has electrons in that level, which sudden photoemission need not put there. Where that happened or was likely, or the run didn't settle, the value is instead that of the state which direct minimisation reaches from the ground state's orbitals, with no empty bands, of which VASP warns. That is so in r²SCAN for O113 in charge 0."], "conventions": "A shift is positive where the binding energy is higher, and counts from a layer's mean line in the clean stack: O 1s and Ga 2p from that of the amorphous InGaZn₄O₇ and O 1s from that of the amorphous Al₂O₃. A mean line is that of the layer's regular inner atoms, with their mean initial state and the mean screening of up to three of them. A shift's initial-state part is that of the core's Kohn–Sham level in the ground state, and its final-state part is the rest, which comes from how the hole is screened. Where both layers have an element, each atom's shift counts from the layer in which it lies. No shift between the two layers is given, since this model's interface dipole is probably far from a real stack's. Each binding energy is calculated as a difference from the same line in a gas, and put on an absolute scale by the measured O 1s at 539.9 eV in H₂O (as given in Huang, J. Chem. Theory Comput., 20, 7990, 2024). A shift uses no measured value. The valence edge of amorphous InGaZn₄O₇ is its bulk's, at the layer's middle in the clean stack, in each functional's own bands, and a crystal's includes spin–orbit coupling. Its distance from this cell's last filled level is our DFT code's, with r²SCAN's for PBEsol. A measurement from the Fermi level is higher by that level's height over the edge. An IAO charge is an atom's charge in our DFT code's intrinsic atomic orbitals, in HSE06, without the hole. Atoms keep their numbers in the clean stack. A depth counts from the plane that divides two layers, which an interface's own atoms can lie on either side of. Interface 1 is amorphous InGaZn₄O₇ under amorphous Al₂O₃. Interface 2 is amorphous InGaZn₄O₇ over amorphous Al₂O₃. Added atoms follow the last. A change is an atom's binding energy with the defect, less its own in the clean stack. Places in Å count from the defect's centre, with z across the layers. A size check is what a cell of twice the area, relaxed again, would add to a line's initial-state part, going by the potential at that atom in our DFT code's HSE06. The values don't include it.", "mean_lines_of_the_clean_stack": [{"line": "Ga 2p", "layer": "amorphous InGaZn₄O₇", "inner_atoms": 6, "of_which_a_hole_counts_in_the_mean": 3, "shift_eV": "the zero", "Ga 2p binding energy from the valence edge of amorphous InGaZn₄O₇, less that of gaseous GaCl₃ from the vacuum, eV": {"HSE06": -11.01, "r²SCAN": -10.28, "PBEsol": -10.06}, "standard_deviation_of_their_initial_state_shifts_in_PBEsol_eV": 0.23, "slope_of_the_layer's_initial_state_shifts_along_z_in_PBEsol_eV_per_nm": -0.35, "part of the line that is screening by the other layers, in the continuum model, eV": 0.04}, {"line": "O 1s", "layer": "amorphous InGaZn₄O₇", "inner_atoms": 42, "of_which_a_hole_counts_in_the_mean": 3, "shift_eV": "the zero", "O 1s binding energy from the valence edge of amorphous InGaZn₄O₇, eV": {"HSE06": 527.95, "r²SCAN": 528.76, "PBEsol": 529.07}, "standard_deviation_of_their_initial_state_shifts_in_PBEsol_eV": 0.35, "slope_of_the_layer's_initial_state_shifts_along_z_in_PBEsol_eV_per_nm": -0.35, "part of the line that is screening by the other layers, in the continuum model, eV": 0.03}, {"line": "O 1s", "layer": "amorphous Al₂O₃", "inner_atoms": 34, "of_which_a_hole_counts_in_the_mean": 3, "shift_eV": "the zero", "standard_deviation_of_their_initial_state_shifts_in_PBEsol_eV": 0.35, "slope_of_the_layer's_initial_state_shifts_along_z_in_PBEsol_eV_per_nm": 0.39, "part of the line that is screening by the other layers, in the continuum model, eV": -0.05}], "the_same_atoms_in_the_clean_stack": [{"atom": "O113", "place": "0.2 Å into the amorphous InGaZn₄O₇ from interface 2", "bonds_angstrom": {"Al152": 1.796, "Zn58": 2.017, "In19": 2.216}, "bond_angles_degrees": [100, 103, 157], "iao_charge": -0.99, "O 1s shift, eV": {"HSE06": 0.18, "r²SCAN": 0.19, "PBEsol": 0.11}, "parts_of_PBEsol's_shift_eV": {"initial_state": -0.2, "final_state": 0.31}}, {"atom": "Ga1", "place": "0.5 Å into the amorphous InGaZn₄O₇ from interface 2", "bonds_angstrom": {"O84": 1.806, "O69": 1.836, "O82": 1.843, "O68": 1.856}, "iao_charge": 1.1, "Ga 2p shift, eV": {"HSE06": 0.36, "r²SCAN": 0.38, "PBEsol": 0.38}, "parts_of_PBEsol's_shift_eV": {"initial_state": 0.22, "final_state": 0.16}}], "with_the_defect": [{"charge": "0", "net_spin_moment_mu_B": 0, "Fermi levels at which our DFT code's HSE06 has it lowest of the charges that stayed at the defect, in eV over the valence edge of amorphous InGaZn₄O₇ where that layer comes nearest, in a gap of 2.47 eV": [0.0, 1.65], "place": "0.3 Å into the amorphous Al₂O₃ from interface 2", "new_bonds_angstrom": {"O113–O274": 1.46, "Al152–O274": 1.8}, "broken_bonds_angstrom": {"O113–Al152": 2.59}, "atoms_with_a_hole": [{"atom": "O274", "which": "added", "place": "0.3 Å into the amorphous Al₂O₃ from interface 2", "bonds_angstrom": {"O113": 1.459, "Al152": 1.8}, "bond_angles_degrees": [105], "iao_charge": -0.51, "O 1s shift, eV": {"HSE06": 1.57}, "size_check_eV": 0.02}, {"atom": "O113", "which": "bonded to the added O", "place": "0.6 Å into the amorphous InGaZn₄O₇ from interface 2", "bonds_angstrom": {"O274": 1.459, "Zn58": 2.023, "In19": 2.166}, "bond_angles_degrees": [97, 106, 115], "iao_charge": -0.55, "O 1s shift, eV": {"HSE06": 2.35, "r²SCAN": 2.3}, "change_eV": {"HSE06": 2.17, "r²SCAN": 2.11}, "size_check_eV": 0.01}, {"atom": "Ga1", "which": "2.9 Å from the defect's centre", "place": "0.5 Å into the amorphous InGaZn₄O₇ from interface 2", "bonds_angstrom": {"O84": 1.825, "O69": 1.843, "O82": 1.851, "O68": 1.86}, "iao_charge": 1.1, "Ga 2p shift, eV": {"HSE06": 0.36, "r²SCAN": 0.39, "PBEsol": 0.38}, "parts_of_PBEsol's_shift_eV": {"initial_state": 0.21, "final_state": 0.17}, "change_eV": {"HSE06": 0.01, "r²SCAN": 0.0, "PBEsol": 0.0}, "parts_of_PBEsol's_change_eV": {"initial_state": -0.01, "final_state": 0.01}, "size_check_eV": -0.02}], "near_atoms_angstrom": {"O274": [0.0, 0.0, 0.0], "O113": [-0.56, 1.0, 0.9], "Al152": [0.26, 0.87, -1.55], "O129": [1.8, 0.04, -2.02], "In19": [-0.21, -0.09, 2.74], "Zn58": [-2.51, 1.18, 0.38], "O135": [0.6, 2.51, -1.08], "O82": [2.18, -1.84, 0.03], "O221": [-1.18, 0.82, -2.55], "O242": [-2.86, -0.49, -0.46], "Ga1": [0.74, -2.74, 0.77], "Al175": [-2.26, -1.9, 0.31], "O68": [-0.87, -2.9, -0.15], "O120": [1.84, 0.75, 2.36], "In20": [1.57, 2.5, 0.9], "O212": [-1.95, -1.41, 1.98], "Al156": [2.07, -1.66, -1.69]}, "PBEsol's initial-state changes of the near atoms' lines, with no hole, eV": {"O113 1s": 1.99, "Al152 2p": -0.07, "O129 1s": -0.01, "In19 3d": -0.07, "Zn58 2p": 0.01, "O135 1s": 0.12, "O82 1s": -0.05, "O221 1s": -0.06, "O242 1s": 0.08, "Ga1 2p": -0.01, "Al175 2p": 0.04, "O68 1s": -0.07, "O120 1s": 0.05, "In20 3d": 0.13, "O212 1s": -0.09, "Al156 2p": -0.07}}, {"charge": "−2", "net_spin_moment_mu_B": 0, "Fermi levels at which our DFT code's HSE06 has it lowest of the charges that stayed at the defect, in eV over the valence edge of amorphous InGaZn₄O₇ where that layer comes nearest, in a gap of 2.47 eV": [1.65, 2.47], "place": "0.6 Å into the amorphous Al₂O₃ from interface 2", "new_bonds_angstrom": {"Ga1–O274": 2.02, "In20–O113": 2.28, "Zn26–O68": 2.08, "O130–Al145": 2.1, "O135–Al169": 1.81, "Al152–O274": 1.8, "Al170–O198": 1.97, "Al175–O214": 2.06, "Al175–O274": 1.86, "Al193–O236": 2.05}, "broken_bonds_angstrom": {"Zn43–O89": 2.66, "Al169–O198": 3.04}, "atoms_with_a_hole": [{"atom": "O274", "which": "added", "place": "0.6 Å into the amorphous Al₂O₃ from interface 2", "bonds_angstrom": {"Al152": 1.799, "Al175": 1.861, "Ga1": 2.025}, "bond_angles_degrees": [95, 122, 142], "iao_charge": -0.89, "O 1s shift, eV": {"HSE06": -1.65, "r²SCAN": -1.64, "PBEsol": -1.53}, "parts_of_PBEsol's_shift_eV": {"initial_state": -1.05, "final_state": -0.48}}, {"atom": "O113", "which": "2.5 Å from the defect's centre", "place": "0.5 Å into the amorphous InGaZn₄O₇ from interface 2", "bonds_angstrom": {"Al152": 1.905, "Zn58": 2.052, "In19": 2.167, "In20": 2.281}, "iao_charge": -0.94, "O 1s shift, eV": {"HSE06": -0.43, "r²SCAN": -0.41, "PBEsol": -0.39}, "parts_of_PBEsol's_shift_eV": {"initial_state": -0.59, "final_state": 0.2}, "change_eV": {"HSE06": -0.61, "r²SCAN": -0.61, "PBEsol": -0.5}, "parts_of_PBEsol's_change_eV": {"initial_state": -0.39, "final_state": -0.11}}, {"atom": "Ga1", "which": "bonded to the added O", "place": "0.3 Å into the amorphous InGaZn₄O₇ from interface 2", "bonds_angstrom": {"O69": 1.879, "O82": 1.896, "O84": 1.898, "O68": 1.938, "O274": 2.025}, "iao_charge": 1.07, "Ga 2p shift, eV": {"HSE06": -0.74, "r²SCAN": -0.68, "PBEsol": -0.61}, "parts_of_PBEsol's_shift_eV": {"initial_state": -0.82, "final_state": 0.21}, "change_eV": {"HSE06": -1.1, "r²SCAN": -1.06, "PBEsol": -0.99}, "parts_of_PBEsol's_change_eV": {"initial_state": -1.04, "final_state": 0.05}}], "near_atoms_angstrom": {"O274": [0.0, 0.0, 0.0], "Al152": [0.26, 1.64, -0.68], "Al175": [-1.7, -0.74, 0.16], "Ga1": [0.96, -1.54, 0.89], "O68": [-0.69, -2.31, 0.23], "O113": [-0.09, 2.29, 1.07], "O129": [1.84, 1.12, -1.5], "O212": [-1.63, -0.37, 2.08], "Al156": [2.29, -0.54, -1.36], "O214": [-1.71, -0.97, -1.89], "O82": [2.62, -0.83, 0.32], "O242": [-2.79, 0.64, -0.07], "O221": [-0.9, 1.85, -2.03], "In19": [0.12, 0.97, 2.77], "O238": [1.27, -1.95, -1.92], "O69": [1.25, -0.85, 2.62], "Zn58": [-2.12, 2.17, 0.79]}, "PBEsol's initial-state changes of the near atoms' lines, with no hole, eV": {"Al152 2p": -0.81, "Al175 2p": -0.55, "Ga1 2p": -1.04, "O68 1s": -1.09, "O113 1s": -0.39, "O129 1s": -1.24, "O212 1s": -0.75, "Al156 2p": -0.83, "O214 1s": -0.41, "O82 1s": -1.13, "O242 1s": -0.74, "O221 1s": -1.09, "In19 3d": -0.57, "O238 1s": -0.54, "O69 1s": -0.86, "Zn58 2p": -0.41}}], "agreement_of_the_functionals_on_the_changes": {"margin": 0.1, "all methods": {"on_each_atom's_sign": {"agree": 3, "disagree": 0, "too_close_to_tell": 1}, "on_each_pair's_order": {"agree": 6, "disagree": 0}}, "r²SCAN against HSE06": {"on_each_atom's_sign": {"agree": 3, "disagree": 0, "too_close_to_tell": 1}, "on_each_pair's_order": {"agree": 6, "disagree": 0}, "mean_difference": -0.0075, "mean_absolute_difference_as_percent_of_the_mean_size": 2.8, "mean_absolute_difference_in_changes_between_atoms_as_percent_of_their_mean_size": 3.0}, "PBEsol against HSE06": {"on_each_atom's_sign": {"agree": 2, "disagree": 0, "too_close_to_tell": 1}, "on_each_pair's_order": {"agree": 3, "disagree": 0}, "mean_difference": 0.07, "mean_absolute_difference_as_percent_of_the_mean_size": 13.4, "mean_absolute_difference_in_changes_between_atoms_as_percent_of_their_mean_size": 10.8}}, "median minutes for one hole on 32 CPUs, with each functional starting from the last one's orbitals": {"PBEsol": 7.3, "r²SCAN": 5.3, "HSE06": 50.7}, "run_times": ["single points of the ground state in VASP, in PBEsol, then r²SCAN, then HSE06, 3 runs (273 to 274 atoms): 3,807 to 5,150 s each on 32 vCPUs (AMD EPYC, Intel Xeon).", "single points with a core hole in VASP, in PBEsol, then r²SCAN, then HSE06, 17 runs (273 to 274 atoms): 3,036 to 10,407 s each on 32 vCPUs (AMD EPYC, Intel Xeon).", "single points with a core hole and no empty bands in VASP, from PBEsol's ground state, in PBEsol, then r²SCAN, 2 runs (274 atoms): 750 to 1,566 s each on 32 vCPUs (AMD EPYC, Intel Xeon)."]}